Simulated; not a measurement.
{"formula": "Y3Ir2Si2", "space_group": "Pbcm", "property": "orbital make-up of the electronic states", "method": {"name": "r²SCAN, with Löwdin's projections of the states", "program": "our DFT code", "known_error": "In our tests on 61 crystals, our DFT code and VASP agreed within 0.05 eV on a centre and 1 point on a share nine times in ten, but another choice of orbitals often changes a share by 10 to 60% of itself, and typically moves a centre by 0.1 eV, or by 0.3 for an early metal's d and 0.7 for a metal's p."}, "notes": ["Our DFT code projects the states on free atoms' orbitals, made orthogonal by Löwdin's method, and our own script averages over energy, so counts and shares are approximate.", "A shell's centre is the mean energy of the middle 80% of its filled states, over all its element's atoms, and its marks are the means around their 10% and 90% points. Its count includes its share of the bonds, so a formally empty shell has one too.", "Energies are from the Fermi level, and states are counted down to −12 eV, or −17 for Y 4d and Si 3p. A shell may have gaps between its marks, so its centre is a mean and needn't be a level. Weight in a distant band can pull a mark far out, and the centre too.", "Densities of states are of both spins, and are converged to about 5%, except beside narrow peaks and in dips. Those at the Fermi level are averaged over about 0.1 eV, so beside a steep edge they take in its tail.", "The rest of the states lies in shells that aren't named, such as most elements' outer s, or in no orbital, as between the atoms. Most metals' empty p shells aren't projected on, so their neighbours' counts and shares take in part of that weight.", "The d shell of Y is wide enough to take in part of the neighbours' states, so its weight in the filled states and at the Fermi level can be too high.", "These states are calculated without spin–orbit coupling, which would split Ir 5d."], "caution": "The crystal's structure or ground state is in some doubt; see the notes after the results.", "values": {"filled_shells": {"Y 4d": {"electrons_per_atom": 2.0, "centre_eV": -2.56, "lower_mark_eV": -6.4, "upper_mark_eV": -0.4}, "Ir 5d": {"electrons_per_atom": 8.1, "centre_eV": -3.2, "lower_mark_eV": -5.0, "upper_mark_eV": -1.6}, "Si 3p": {"electrons_per_atom": 3.0, "centre_eV": -3.29, "lower_mark_eV": -5.6, "upper_mark_eV": -0.9}}, "states_at_the_fermi_level_per_eV_per_atom": 0.47, "mean_states_per_eV_per_atom_in_ranges_from_the_fermi_level": {"−1.5 to 0 eV": 0.51, "−0.3 to 0 eV": 0.45, "0 to 0.3 eV": 0.58, "0 to 1.5 eV": 0.7}, "shares_at_the_fermi_level_percent": {"Y 4d": 52, "Ir 5d": 15, "Si 3p": 14, "the rest": 18}, "states_at_the_fermi_level_per_eV_per_atom_of_its_element": {"Y 4d": 0.57, "Ir 5d": 0.25, "Si 3p": 0.24}}, "structure": {"cell": {"a": 5.694, "b": 7.75, "c": 13.014}, "sites": [["Y", "4d", 0.1176, 0.2483, 0.25], ["Y", "8e", 0.3644, 0.6085, 0.605], ["Ir", "8e", 0.1505, 0.5221, 0.0884], ["Si", "4c", 0.0837, 0.25, 0], ["Si", "4d", 0.3564, 0.5996, 0.25]], "relaxed_in": "r²SCAN", "starting_structure": "a calculated one from the Alexandria database"}, "ground_state": {"method": "r²SCAN", "program": "our DFT code", "energy_above_hull_meV_per_atom": 16, "magnetic_order": "ferromagnetic", "kind_of_order_is_decided_in_this_method": false}, "notes_on_the_results": {"notes": ["Within 1.5 eV of the Fermi level the density of states, per eV and atom and averaged over about 0.1 eV, is highest (0.83) at +0.45 eV. Within 1.5 eV of the Fermi level it is lowest (0.39) at −0.50 eV.", "The remaining notes are on the crystal's structure and ground state.", "The crystal lies 16 meV per atom above another structure of this formula, one built by analogy with a form of Sm₃Ir₂Si₂, in space group Cmcm.", "The magnetic order is undecided, since a rougher run with opposed spins, which are slight within the atomic spheres, ended near or below parallel spins and wasn't followed up. DFT often gives a metal weak moments that the real one lacks, so this one's may not be real."]}, "run_times": {"this_property": ["Our DFT code, r²SCAN single point with density of states (28 atoms, 90 k-points, 540-point k-mesh for the density of states, spin-polarised): 6.5 min on 16 vCPUs (Intel Xeon)."]}}